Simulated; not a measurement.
{"formula": "Bi6MgO8(SO4)2", "space_group": "C2", "property": "point defect", "of": {"defect": "interstitial Bi"}, "method": {"name": "r²SCAN supercell at one k-point, searched from several starting structures in PBEsol, corrected for its size, and set against HSE06's band edges", "program": "VASP 6.6.1, with our DFT code for the band edges and the permittivity, and pydefect 0.10.1 for the correction"}, "notes": ["Charges from +3 to −3 were calculated, in a supercell of 75 atoms whose images lie 11.3 Å apart. There, at one mean-value k-point, away from Γ, VASP relaxed 23 defect structures with PBEsol, and then, with r²SCAN, the best at each charge that the defect held. A relaxation stops, often at its first step in the second functional, once it is predicted to gain under 4 meV more in the first or 8 meV in the second, and that gain is counted. One that runs out of steps may have up to 50 meV left. The size correction (after Kumagai and Oba) uses a static permittivity of 13 to 28 by axis.", "The band edges are HSE06's, by our DFT code, 4.3 eV apart. Aligned by the mean electrostatic potential, HSE06's valence-band top lies 0.55 eV below r²SCAN's, and its conduction-band bottom 0.23 eV above r²SCAN's, whose gap is 3.52 eV with the supercell's settings. These values leave out spin–orbit coupling, which narrows the ground state's gap by 0.33 eV. Unless it is said below, a deep level stays put while those edges move, so its depth changes by that edge's shift.", "Each charge's spin was chosen at a k-point that splits degenerate levels, and in PBEsol unless another came close there, so a higher one may be the true one. Only its likeliest places were calculated, so a lower one may have been missed. Only the nearest neighbours are listed, so longer bonds may be left out.", "The remaining notes are on the crystal's structure and ground state.", "With spin–orbit coupling a gap in r²SCAN is usually too narrow, so it needn't be nearer the real one than the gap without."], "caution": "Some of these results are doubtful; see the notes after them.", "structure": {"cell": {"a": 15.557, "b": 5.543, "c": 11.347, "beta": 131.85}, "sites": [["Bi", "4c", 0.0221, 0, 0.6947], ["Bi", "4c", 0.1535, 0.5054, 0.6457], ["Bi", "4c", 0.1608, 0.5787, 0.9906], ["Mg", "2a", 0, 0.9898, 0], ["S", "4c", 0.142, 0.4674, 0.2733], ["O", "2b", 0, 0.2774, 0.5], ["O", "2b", 0, 0.7558, 0.5], ["O", "4c", 0.0696, 0.4965, 0.3145], ["O", "4c", 0.093, 0.9313, 0.9436], ["O", "4c", 0.1061, 0.2437, 0.1776], ["O", "4c", 0.1192, 0.6775, 0.1723], ["O", "4c", 0.1622, 0.7286, 0.8111], ["O", "4c", 0.1729, 0.2339, 0.8141], ["O", "4c", 0.2348, 0.9551, 0.5871]], "relaxed_in": "r²SCAN", "starting_structure": "a guess, made by putting other elements into another crystal's structure, and relaxing or resizing it with learned potentials"}, "values": {"stable_charges": null, "transition_levels": null, "formation_energy_with_fermi_level_at_valence_band_top_eV": null, "formation_energy_with_fermi_level_in_mid_gap_eV": null}, "ground_state": {"method": "r²SCAN", "program": "our DFT code", "energy_above_hull_meV_per_atom": 0, "magnetic_order": "none"}, "notes_on_the_results": {"notes": ["The defect's levels aren't settled, since at a charge of −2 and −3 the whole cell rearranged. Started from the same rearrangement, the perfect supercell gains nothing that matters in PBEsol, so the rearrangement is the defect's own, and reaches too far for this cell.", "The study goes on without counting those runs of the defect, so none of the numbers below is settled. That leaves no calculated state at a charge of −2, though one there may be stable. It may lie far lower, so any formation energy below may be far too high, and any charge beyond those that were calculated is a guess. As the Fermi level rises through the gap, the defect's charge goes from +3 to +2, then 0, then −1. (+3/+2) lies 2.17 eV above the valence-band top and 2.13 eV below the conduction-band bottom. (+2/0) lies 2.68 eV above the valence-band top and 1.63 eV below the conduction-band bottom. It takes more than one electron at once (negative U), and there the charge +1 lies 0.11 eV higher. (0/−1) lies 2.97 eV above the valence-band top and 1.33 eV below the conduction-band bottom.", "At a charge of +3, it has 3 O at 2.13 to 2.31 Å, and one Mg atom has moved 0.8 Å away from it. At a charge of +2, with one unpaired electron and 52% of the atoms' spin on one Bi, it has 3 O at 2.17 to 2.37 Å, and one Mg atom has moved 1.0 Å away from it. At a charge of 0, with one unpaired electron and 66% of the atoms' spin on one Bi, it has 3 O at 2.35 to 2.81 Å, and 2 O atoms have moved 0.9 to 1.0 Å away from it. At a charge of −1, it has 2 O at 2.37 to 2.54 Å, and 2 O atoms have moved 1.0 to 1.1 Å away from it.", "Formation energy, not settled: 3.46 eV with the Fermi level in mid-gap (−3.00 eV at the valence-band top and 3.20 eV at the conduction-band bottom), under the conditions of growth that favour the defect most, with a chemical potential, counted from the element at 0 K, of −0.03 eV for Bi, in equilibrium with solid Bi₁₄O₂₀(SO₄) from the Materials Project, solid MgO from the Materials Project and solid Bi₂O₂S from the Materials Project. Under the conditions that favour it least, it costs 1.76 eV more. Where the energy is below zero, the defect would form until it had moved the Fermi level.", "At a charge of +2 the defect can capture a hole from the valence-band top, which frees 2.17 eV. Its luminescence isn't settled, since its levels aren't, so these numbers are only for information. The atoms then move, by 6.6 amu^½ Å in mass-weighted distance, and give 0.65 eV to phonons, so the emission peaks at 1.52 eV. Of that relaxation, 0.29 eV is the correction for the cell's size, mostly for the ions' polarisation beyond it. The motion and its forces are only those within the cell. By the forces that set off that motion, the phonons' mean energy is 57 meV, and so the Huang–Rhys factor is 11. That makes the band 0.45 eV wide at half its height in the cold, and 0.51 eV at 300 K. The two states' parabolas cross 0.90 eV up, which is the classical barrier to capture without light. Any error in HSE06's gap passes into these energies.", "At a charge of −3 at least one starting structure didn't settle, or rearranged the whole cell, and is left out. The search stops at a charge of +3, though the defect has more electrons to lose. So a level may be missing, and the formation energy too high where the Fermi level is low.", "These further numbers aren't settled. States at a charge of −2 and −3 aren't counted, since the whole cell rearranged. If they are counted, then by r²SCAN's own states, at +3, +2, +1, 0, −1, −2 and −3, (−1/−2) lies 0.48 eV below the conduction-band bottom, and (−2/−3) lies 0.28 eV below the conduction-band bottom.", "The remaining notes are on the crystal's structure and ground state.", "Without spin–orbit coupling, a wide gap in r²SCAN of an oxide of Bi is typically within about 10% of the measured edge of absorption."], "on_the_method": {"known_error": "This sort of defect wasn't checked systematically, but donors' levels deeper than 0.1 eV were 0.4 eV from measured ones on average, and anion vacancies' 0.6 eV; formation energies were 0.5 eV off for Schottky and Frenkel pairs, nearly all in halides, and a like calculation of neutral oxygen vacancies was 0.8 eV off."}}, "run_times": {"this_property": ["Our DFT code, r²SCAN single point (25 atoms, 24 k-points): 19 s on 4 vCPUs (Intel Xeon).", "Our DFT code, HSE06 single point with band energies (25 atoms, 24 k-points, bands at 1 k-point): 2.5 min on 16 vCPUs (Intel Xeon).", "Our DFT code, r²SCAN single point with band energies (25 atoms, 72 k-points, bands at 4 k-points): 15 s on 16 vCPUs (Intel Xeon).", "Our DFT code, r²SCAN DFPT Γ-point phonons, permittivity and Born charges with their ground state (25 atoms, 24 k-points, further k-points of its own for the field's response): 2.3 min on 16 vCPUs (Intel Xeon).", "pydefect, finite-size charge corrections, 30 runs: 2 to 3 s each on 4 vCPUs (AMD EPYC), summing to 80 s.", "Its runs, timed or not, include those on the perfect crystal, and any on an element, but not those behind its hull of competing phases."]}}